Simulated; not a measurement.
{"formula": "Ba4PuS6", "space_group": "R-3c", "property": "altermagnetism and spin splitting", "method": {"name": "r²SCAN+rVV10", "program": "dft", "known_error": "Its classing of a given order agreed with a second analysis for all 137 antiferromagnets in our tests, and r²SCAN overstated the largest splitting by 40% in the one metal that we set against photoemission (Yang et al., arXiv:2405.12575)."}, "notes": ["The remaining notes are on the crystal's structure and ground state.", "A partly filled 5f shell has several states in r²SCAN, and a calculation can end in one that is up to 0.1 eV per atom above the lowest, with another gap and another ranking of the magnetic orders.", "The moments on plutonium are the spins alone, without the orbital moment, which opposes the spin and is usually as large or larger. The real moments on plutonium, and their order, may be quite different, or they may vanish.", "r²SCAN puts the filled 5f levels of plutonium too high and the empty ones too low, so the real gap may be much wider than r²SCAN's.", "r²SCAN+rVV10 can choose the wrong magnetic order, or give one to a crystal that really has none."], "values": {"is_altermagnet": true, "largest_spin_moment_within_a_sphere_μB": 3.98, "wave_type": "g", "mean_splitting_in_the_top_1_eV_of_filled_states_eV": 0.012, "mean_splitting_in_the_bottom_1_eV_of_empty_states_eV": 0.002, "largest_splitting_in_those_filled_states_eV": 0.086, "is_clearly_below_other_sorts_of_order": true, "best_other_order_less_best_altermagnet_meV_per_magnetic_atom": 0.5}, "structure": {"cell": {"a": 12.158, "c": 15.184}, "sites": [["Ba", "6a", 0, 0, 0.25], ["Ba", "18e", 0.3716, 0, 0.25], ["Pu", "6b", 0, 0, 0], ["S", "36f", 0.0267, 0.1914, 0.396]], "relaxed_in": "r²SCAN+rVV10", "starting_structure": "a guess, made by putting other elements into another crystal's structure, and relaxing or resizing it with learned potentials"}, "ground_state": {"method": "r²SCAN+rVV10", "program": "dft", "energy_above_hull_meV_per_atom": 0, "magnetic_order": "antiferromagnetic"}, "notes_on_the_results": {"notes": ["In the calculated order, spins are opposed in all of the Pu–Pu pairs at 7.46 Å and in all at 7.59 Å. The real crystal's pattern can be another.", "It is an altermagnet, of g-wave type. No translation or inversion takes one spin's atoms to the other's, but a twofold rotation does. So the two spins' bands are split, with a sign that changes across four surfaces through Γ. Of the orders that were searched, the best that isn't an altermagnet lies 0.5 meV per Pu higher. That compares the best order of each sort on the structure and k-points of the search's rougher runs, and so leaves out what each gains by relaxing. An order that alternates from cell to cell is no altermagnet. For each of the 3 distinct ways to double the cell, the one that is most like this order was also run, with no atom moved from this order's own relaxed structure. The lowest of those, which alternates across the (012) planes, lies 0.6 meV per Pu higher. The energy that is given for the best other order counts the lowest of the doubled cells too.", "The splittings leave out spin–orbit coupling, and are between each band and the same band of the other spin at its k-point. A mean splitting is over a mesh of 251 k-points that is skewed to keep off the planes where symmetry allows no splitting. The largest splitting found in the top 1 eV of the filled states is 0.086 eV, between −0.72 and −0.63 eV from the valence top, at a point near k = (0.18, 0.31, 0.45). Bands are paired in order of energy, which understates a splitting where they cross. Here k is in the reciprocal axes of the conventional cell.", "The remaining notes are on the crystal's structure and ground state.", "The spins lie 7.5 Å or more apart and hardly couple, so they would be paramagnetic at all but the lowest temperatures."]}, "run_times": {"this_property": ["r²SCAN+rVV10 single point with band energies (22 atoms, 54 k-points, bands at 125 k-points, spin-polarised): 2.9 min on 16 vCPUs (Intel Xeon).", "r²SCAN+rVV10 single point, 4 runs (spin-polarised): from 73 s (22 atoms, 32 k-points) to 4.1 min (44 atoms, 16 k-points) on 16 vCPUs (Intel Xeon), summing to 13 min.", "Together these used 4.1 vCPU-hours."]}}